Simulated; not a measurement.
{"formula": "La2SbO", "space_group": "P4/nmm", "property": "plasma frequency and Fermi velocity", "method": {"name": "r²SCAN+rVV10", "program": "The DFT code and BoltzTraP2 26.3.1", "known_error": "In our tests on 28 metals, its plasma frequencies missed the measured ones by 13% in the median and were mostly too high, most of all in the magnets Fe and FeSn, at 1.7 and 2.6 times the measured."}, "notes": ["BoltzTraP2 interpolated the bands from 108 irreducible k-points. The sums over the Fermi surface are at 300 K, without spin–orbit coupling. The plasma frequency is Drude's, unscreened. All electrons are taken to have one mean free path λ, which isn't calculated. Correlations that make electrons heavier are left out."], "structure": {"origin_choice": 2, "cell": {"a": 4.708, "c": 9.261}, "sites": [["La", "2a", 0.75, 0.25, 0], ["La", "2c", 0.25, 0.25, 0.345], ["Sb", "2c", 0.25, 0.25, 0.7066], ["O", "2c", 0.25, 0.25, 0.0857]], "relaxed_in": "r²SCAN+rVV10", "starting_structure": "a calculated one from the Alexandria database"}, "values": {"plasma_frequency_eV": 3.25, "rms_fermi_velocity_1e5_m_per_s": 4.35, "resistivity_times_mean_free_path_1e-16_ohm_m2": 22.1, "lowest_plasma_frequency_eV": 1.34, "highest_plasma_frequency_eV": 3.86, "resistivity_times_mean_free_path_along_best_axis_1e-16_ohm_m2": 15.8, "resistivity_times_mean_free_path_along_worst_axis_1e-16_ohm_m2": 105}, "ground_state": {"method": "r²SCAN+rVV10", "program": "dft", "energy_above_hull_meV_per_atom": 7, "magnetic_order": "none"}, "notes_on_the_results": {"notes": ["The plasma frequency is 3.86 eV in the ab plane and 1.34 along c, with a root mean square of 3.25. On their own k-mesh, these sums have 0.55 states per eV and atom at the Fermi level.", "The resistivity times λ is 15.8 × 10⁻¹⁶ Ω m² in the ab plane and 105 along c, with a harmonic mean of 22.1."]}, "run_times": {"this_property": ["r²SCAN+rVV10 single point with band energies (8 atoms, 216 k-points, bands at 50 k-points): 14 s on 4 vCPUs (AMD EPYC).", "r²SCAN+rVV10 single point with band energies, 2 runs (8 atoms, 216 k-points): 9 s (bands at 108 k-points) and 18 s (bands at 320 k-points) on 16 vCPUs (AMD EPYC).", "BoltzTraP2, band interpolation and Boltzmann transport, 2 runs (8 atoms, 3 bands): 2 s (50 irreducible k-points) and 2 s (108 irreducible k-points) on 4 vCPUs (AMD EPYC).", "Together these used 8.4 vCPU-minutes."]}}